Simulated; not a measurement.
{"formula": "NiInGaO4", "space_group": "Imma", "property": "band gap and magnetic moments under pressure", "method": {"name": "r²SCAN+U (U = 2.4 eV on Ni), from cells of slightly less and more volume with the shape and atoms relaxed, at 0 K", "program": "dft", "known_error": "In our tests of r²SCAN on nine mostly stiff crystals without moments, the gap's dE/d ln V was on average 1.0 eV from the measured one and its dE/dP 7 meV per GPa, though a soft crystal's error per GPa can be many times that, and those tests say nothing of a magnet's slopes."}, "notes": ["The remaining notes are on the crystal's structure and ground state.", "In our tests on oxides of divalent Mn or Ni, the gap in r²SCAN with a U was mostly too narrow, by up to 1.8 eV.", "r²SCAN+U can choose the wrong magnetic order, or give one to a crystal that really has none."], "values": {"gap_slope_with_pressure_meV_per_GPa": 25.5, "gap_slope_with_log_volume_eV": -4.83, "least_direct_gap_slope_with_log_volume_eV": -4.83, "log_moment_slope_with_log_volume": 0.02, "hydrostatic_bulk_modulus_GPa": 189}, "structure": {"cell": {"a": 5.998, "b": 6.157, "c": 8.508}, "sites": [["Ni", "4c", 0.25, 0.25, 0.25], ["In", "4a", 0, 0, 0], ["Ga", "4e", 0, 0.25, 0.6275], ["O", "8h", 0, 0.0074, 0.2524], ["O", "8i", 0.2499, 0.25, 0.4945]], "relaxed_in": "r²SCAN+U (U = 2.4 eV on Ni)", "starting_structure": "a calculated one from the Alexandria database"}, "ground_state": {"method": "r²SCAN+U", "program": "dft", "energy_above_hull_meV_per_atom": 43, "band_gap_eV": 1.84, "magnetic_order": "antiferromagnetic"}, "notes_on_the_results": {"notes": ["With 2% less and more volume (steps of 0.02 in ln V), and the shape and atoms relaxed, in the same magnetic order, the pressure changes by +3.96 and −3.62 GPa, which is a bulk modulus of 189 GPa. Each 1% of volume changes a by 0.36%, b by 0.32% and c by 0.32%.", "The r²SCAN+U gap changes by +96 meV when squeezed and by −97 meV when stretched, so dE/d ln V is −4.83 eV and dE/dP is 25.5 meV per GPa.", "The gap stays direct, so the least direct gap has nearly the same slope.", "The integral of the spin density's size, which is 0.29 μB per atom, changes by −0.03% when squeezed and by +0.03% when stretched, so d ln m/d ln V is 0.02."]}, "run_times": {"this_property": ["r²SCAN+U relaxation in a fixed cell, 6 runs (28 atoms, 144 k-points, spin-polarised): from 29 s (2 steps) to 52 s (5 steps) on 16 vCPUs (AMD EPYC), summing to 4.2 min.", "r²SCAN+U single point with band energies, 3 runs (28 atoms, 144 k-points, bands at 47 k-points, spin-polarised): 21 to 32 s each on 16 vCPUs (AMD EPYC), summing to 77 s.", "Together these used 88 vCPU-minutes."]}}